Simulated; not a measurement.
{"formula": "Ba4Sn2F", "space_group": "I4/mmm", "property": "orbital make-up of the electronic states", "method": {"name": "r²SCAN, with Löwdin's projections of the states", "program": "our DFT code", "known_error": "In our tests on 61 crystals, our DFT code and VASP agreed within 0.05 eV on a centre and 1 point on a share nine times in ten, but another choice of orbitals often changes a share by 10 to 60% of itself, and typically moves a centre by 0.1 eV, or by 0.3 for an early metal's d and 0.7 for a metal's p."}, "notes": ["Our DFT code projects the states on free atoms' orbitals, made orthogonal by Löwdin's method, and our own script averages over energy, so counts and shares are approximate.", "A shell's centre is the mean energy of the middle 80% of its filled states, over all its element's atoms, and its marks are the means around their 10% and 90% points. Its count includes its share of the bonds, so a formally empty shell has one too.", "What a shell has below the lowest energy that is counted, as in the 2s bands of N, O and F, is left out, so its count can be short.", "Energies are from the Fermi level, and states are counted down to −12 eV, or −17 for Ba 5p and Sn 5s. A shell may have gaps between its marks, so its centre is a mean and needn't be a level. Weight in a distant band can pull a mark far out, and the centre too.", "Densities of states are of both spins, and are converged to about 5%, except beside narrow peaks and in dips. Those at the Fermi level are averaged over about 0.1 eV, so beside a steep edge they take in its tail.", "The rest of the states lies in shells that aren't named, such as most elements' outer s, or in no orbital, as between the atoms. Most metals' empty p shells aren't projected on, so their neighbours' counts and shares take in part of that weight.", "The empty d shell of Ba is projected on for the shares, and not for the counts.", "The d shell of Ba is wide enough to take in part of the neighbours' states, so its weight at the Fermi level can be too high.", "These states are calculated without spin–orbit coupling, which would split Ba 5p and Sn 5p."], "values": {"filled_shells": {"Ba 5p": {"electrons_per_atom": 6.0, "centre_eV": -14.07, "lower_mark_eV": -14.4, "upper_mark_eV": -13.7}, "Sn 5s": {"electrons_per_atom": 1.7, "centre_eV": -6.15, "lower_mark_eV": -6.4, "upper_mark_eV": -6.0}, "Sn 5p": {"electrons_per_atom": 4.1, "centre_eV": -0.68, "lower_mark_eV": -1.4, "upper_mark_eV": -0.2}, "F 2p": {"electrons_per_atom": 5.7, "centre_eV": -7.19, "lower_mark_eV": -7.6, "upper_mark_eV": -6.8}}, "states_at_the_fermi_level_per_eV_per_atom": 0.56, "mean_states_per_eV_per_atom_in_ranges_from_the_fermi_level": {"−1.5 to 0 eV": 0.98, "−0.3 to 0 eV": 1.08, "0 to 0.3 eV": 0.43, "0 to 1.5 eV": 0.41}, "shares_at_the_fermi_level_percent": {"Sn 5p": 63, "Ba 5d": 31, "the rest": 6}, "states_at_the_fermi_level_per_eV_per_atom_of_its_element": {"Ba 5d": 0.3, "Sn 5s": 0.008, "Sn 5p": 1.24, "F 2p": 0.007}}, "structure": {"cell": {"a": 5.35, "c": 18.894}, "sites": [["Ba", "4c", 0, 0.5, 0], ["Ba", "4e", 0, 0, 0.1824], ["Sn", "4e", 0, 0, 0.3694], ["F", "2a", 0, 0, 0]], "relaxed_in": "r²SCAN", "starting_structure": "a calculated one from the Alexandria database"}, "ground_state": {"method": "r²SCAN", "program": "our DFT code", "energy_above_hull_meV_per_atom": 83, "magnetic_order": "none"}, "notes_on_the_results": {"notes": ["Within 1.5 eV of the Fermi level the density of states, per eV and atom and averaged over about 0.1 eV, is highest (1.57) at +1.40 eV. Within 1.5 eV of the Fermi level it is lowest (0.010) at +0.60 eV."]}, "run_times": {"this_property": ["Our DFT code, r²SCAN single point with density of states, 2 runs (7 atoms, 7×7×7 k-mesh, 13×13×13 k-mesh for the density of states): 25 to 26 s each on 16 vCPUs (AMD EPYC).", "Of these, the runs added for the analysis of the shells (methods run: r²SCAN) used 6.9 vCPU-minutes.", "Of these, the runs added for the analysis of the Fermi level (methods run: r²SCAN) used 6.7 vCPU-minutes.", "A calculation may also rest on runs that weren't added for it."]}}